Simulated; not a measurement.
{"formula": "CaNb6Sn6", "space_group": "P6/mmm", "property": "electric field gradients and quadrupole couplings", "method": {"name": "r²SCAN", "program": "dft", "known_error": "In our tests on 74 crystals, 83 quadrupole couplings of various elements lay typically 10% from the measured ones, and within 25% four times in five, though small ones can be far off."}, "notes": ["The gradients are for atoms at rest. Vzz is the tensor's principal value of largest size. A coupling is the size of eQVzz/h, for the isotope's tabulated quadrupole moment Q (Stone, IAEA, INDC(NDS)-0833, 2021). A site's number counts its element's sites in the structure's order.", "Spin–orbit coupling is left out, which can move the gradients at and beside Sn. In our tests it moved some heavy elements' by next to nothing, and Bi's in Bi₂Se₃ by over half."], "caution": "Some of these results are doubtful; see the notes after them.", "values": {"sites": {"Ca": {"Vzz_1e21_V_per_m2": -1.18, "asymmetry": 0.0, "isotope": "43Ca", "quadrupole_coupling_size_MHz": 1.16, "highest_NQR_line_MHz": 0.248}, "Nb": {"Vzz_1e21_V_per_m2": 11.2, "asymmetry": 0.89, "Vzz_axis": "along c", "isotope": "93Nb", "quadrupole_coupling_size_MHz": 86.5, "highest_NQR_line_MHz": 13.5}, "Sn1": {"Vzz_1e21_V_per_m2": -20.3, "asymmetry": 0.0}, "Sn2": {"Vzz_1e21_V_per_m2": -25.9, "asymmetry": 0.0}, "Sn3": {"Vzz_1e21_V_per_m2": 32.0, "asymmetry": 0.0}}}, "structure": {"cell": {"a": 5.789, "c": 9.721}, "sites": [["Ca", "1a", 0, 0, 0], ["Nb", "6i", 0.5, 0, 0.2509], ["Sn", "2c", "1/3", "2/3", 0], ["Sn", "2d", "1/3", "2/3", 0.5], ["Sn", "2e", 0, 0, 0.308]], "relaxed_in": "r²SCAN", "starting_structure": "a calculated one, made by putting other elements into a structure from the Materials Project or the Crystallography Open Database and relaxing it with the learned potential PET-OMat"}, "ground_state": {"method": "r²SCAN", "program": "dft", "energy_above_hull_meV_per_atom": 0, "magnetic_order": "none"}, "notes_on_the_results": {"notes": ["By Löwdin's projections, Nb's d orbitals hold 4.38 electrons, and dxy + dx²−y² − (dxz + dyz)/2 − dz² is +0.21, with z along the axis of Vzz. These counts move charge from anions to cations, so they compare only between sites with like neighbours, and to about 0.03 electron. A positive imbalance makes Vzz more positive, but uneven p orbitals, which aren't counted, often outweigh it.", "At Ca, Sn1, Sn2 and Sn3, a coarser mesh of k-points may change the gradient by up to a quarter, or by 0.04 × 10²¹ V/m² where it is small.", "Where the asymmetry is near 1, Vzz's sign and axis say little."]}, "run_times": {"this_property": ["r²SCAN single point with electric field gradients (13 atoms, 847 k-points): 10 s on 16 vCPUs (AMD EPYC).", "r²SCAN single point with electric field gradients (13 atoms, 405 k-points): 18 s on 4 vCPUs (AMD EPYC).", "r²SCAN single point (13 atoms, 405 k-points): 34 s on 4 vCPUs (AMD EPYC).", "Together these used 6.1 vCPU-minutes."]}}